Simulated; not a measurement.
{"formula": "ZrO2", "space_group": "Pca2_1", "property": "point defect", "of": {"defect": "Cl on O's site", "site": ["O", "4a", 0.1342, 0.4323, 0.3582]}, "method": {"name": "HSE06 supercell at one k-point, with the atoms relaxed from where r²SCAN left them after a search in PBEsol, and corrected for its size, with r²SCAN's changes of energy in a larger supercell of 192 atoms", "program": "VASP 6.6.1, with our DFT code for the band gap and the permittivities, and pydefect 0.10.1 for the correction", "known_error": "Twenty donors' levels were 0.13 eV from measured ones on average, but the eight deeper than 0.1 eV were 0.3 off and the worst 1.2; those tests had no larger supercell and no relaxation in the hybrid."}, "notes": ["A charge more negative than −1 would be unusual for this defect, and isn't counted. Its last electrons may be trapped on the host's atoms beside it.", "Only the nearest neighbours are listed, so longer bonds may be left out. An element's sites are numbered in the order in which the structure lists them.", "The remaining notes are on the crystal's structure and ground state.", "The gap in r²SCAN is typically 20 to 30% too narrow, by our tests."], "caution": "Some of these results are doubtful; see the notes after them.", "values": {"host_band_gap_eV": 5.51, "stable_charges": [1, 0, -1], "further_charges_may_be_stable": true, "transition_levels": [{"charges": "+1/0", "above_valence_band_eV": 4.96, "below_conduction_band_eV": 0.54}, {"charges": "0/-1", "above_valence_band_eV": 4.99, "below_conduction_band_eV": 0.52}], "capture_of_a_carrier": {"charge_before": 0, "captures": "hole", "zero_phonon_line_eV": 4.96, "relaxation_energy_eV": 0.77, "mean_phonon_energy_meV": 68, "huang_rhys_factor": 11.3, "classical_barrier_to_nonradiative_capture_eV": 5.72, "emission_peak_if_radiative_eV": 4.19, "emission_width_at_300_K_eV": 0.58}}, "structure": {"cell": {"a": 5.287, "b": 5.073, "c": 5.098}, "sites": [["Zr", "4a", 0.0306, 0.2336, 0], ["O", "4a", 0.1342, 0.4323, 0.3582], ["O", "4a", 0.2294, 0.9637, 0.7512]], "relaxed_in": "r²SCAN", "starting_structure": "a calculated one from the Materials Project"}, "ground_state": {"method": "r²SCAN", "program": "our DFT code", "energy_above_hull_meV_per_atom": 17, "magnetic_order": "none"}, "notes_on_the_results": {"notes": ["Charges from +1 to −3 were calculated, in a supercell of 96 atoms whose images lie 10.6 Å apart. There, at one mean-value k-point, away from Γ, VASP relaxed 36 defect structures with PBEsol, and then, with r²SCAN, the best at each charge that the defect held. A relaxation stops, often at its first step in the second functional, once it is predicted to gain under 4 meV more in the first or 8 meV in the second, and that gain is counted. One that runs out of steps may have up to 50 meV left. The size correction (after Kumagai and Oba) uses a static permittivity of 22 to 28 by axis. Each of two sites of O had its own search through the charges. The numbers here are for the site O1, on which the defect costs least in r²SCAN, to within 0.05 eV, at a charge of 0.", "VASP then relaxed the perfect cell and six of the defect's structures in HSE06, on the same lattice. The perfect cell's atoms moved by up to 0.02 Å, which gained 0.04 eV, and the defect's structures were given the same moves beforehand. The valence-band top is the perfect cell's highest level, moved by r²SCAN's step from its k-point to the true top. The gap of 5.51 eV is HSE06's by our DFT code on r²SCAN's structure, plus the 0.01 eV by which relaxing widened it at the cell's k-point.", "The study in r²SCAN has these doubts. At a charge of −3, but for the move of the conduction-band bottom to HSE06's, electrons are bound hardly more deeply than in the perfect crystal, if at all, and may lie on the host. So that charge isn't counted. By this method an electron also traps itself in the perfect crystal, by perhaps 0.28 eV, so no more than the rest of its depth binds it to the defect. Whether a charge more negative than −1 is stable isn't known, since that turns on an energy that this method can't give. The hybrid started only from its structures, so a level beside a charge of −3 isn't settled here either.", "With r²SCAN, VASP also relaxed the states that are stable or nearly so in a larger supercell, of 192 atoms whose images lie 14.4 Å apart, and corrected them likewise. That changed their energies by +0.02 eV at +1, 0.00 eV at 0, +0.10 eV at −1 and +0.23 eV at −3. HSE06 wasn't run in that cell, and its energies at those charges are given the same changes.", "As the Fermi level rises through the gap, the defect's charge seems to go from +1 to 0, then −1, then −2, then −3. (+1/0) lies 4.96 eV above the valence-band top and 0.54 eV below the conduction-band bottom. (0/−1) lies 4.99 eV above the valence-band top and 0.52 eV below the conduction-band bottom. (−1/−2) isn't settled, and came out 5.06 eV above the valence-band top and 0.45 eV below the conduction-band bottom. (−2/−3) isn't settled, and came out 5.44 eV above the valence-band top and 0.06 eV below the conduction-band bottom.", "Counting from the valence-band top, the study from r²SCAN's energies, in HSE06's gap of 5.50 eV on r²SCAN's structure, has (+1/0) at 4.75 eV; (0/−1) unsettled at 5.04 eV; (−1/−3) unsettled at 5.17 eV. That study's energy at a charge of 0 isn't plain r²SCAN's, whose self-interaction tends to spread a carrier. The trapped electron's energy is taken from its orbital, as calculated in the same structure without that carrier. Not all of that study's levels are settled.", "At a charge of +1, it has 3 Zr at 2.39 to 2.51 Å and 6 O at 2.57 to 2.89 Å, where O had 3 Zr at 2.04 to 2.16 Å and 6 O at 2.54 to 3.00 Å, and lies 0.3 Å off the site. At a charge of 0, with one unpaired electron and 55% of the atoms' spin on one Zr, it has 3 Zr at 2.39 to 2.51 Å and 6 O at 2.59 to 2.88 Å, where O had 3 Zr at 2.04 to 2.16 Å and 6 O at 2.54 to 3.00 Å, and lies 0.3 Å off the site. At a charge of −1, it has 3 Zr at 2.43 to 2.53 Å and 6 O at 2.62 to 2.86 Å, where O had 3 Zr at 2.04 to 2.16 Å and 6 O at 2.54 to 3.00 Å, and lies 0.3 Å off the site. At a charge of −2, with one unpaired electron and 56% of the atoms' spin on one Zr, it has 3 Zr at 2.44 to 2.54 Å and 6 O at 2.64 to 2.90 Å, where O had 3 Zr at 2.04 to 2.16 Å and 6 O at 2.54 to 3.00 Å, and lies 0.3 Å off the site. At a charge of −3, it has 3 Zr at 2.43 to 2.57 Å and 7 O at 2.62 to 2.95 Å, where O had 3 Zr at 2.04 to 2.16 Å and 7 O at 2.54 to 3.00 Å, and lies 0.3 Å off the site.", "The defect's own relaxation in HSE06 gained 0.01 eV at +1, 0.01 eV at 0, 0.02 eV at −1, 0.05 eV at −2 and 0.03 eV at −3. With self-interaction taken out, the study in r²SCAN traps an electron 0.75 eV from the conduction-band bottom, at a charge of 0. Methods can differ by half an eV or more on such a carrier, even on one structure.", "At a charge of 0 the defect can capture a hole from the valence-band top, which frees 4.96 eV. The atoms then move, by 1.6 amu^½ Å in mass-weighted distance, and give 0.77 eV to phonons, so the emission peaks at 4.19 eV. Of that relaxation, 0.24 eV is the correction for the cell's size, mostly for the ions' polarisation beyond it. The motion and its forces are only those within the cell. By the forces that set off that motion, the phonons' mean energy is 68 meV, and so the Huang–Rhys factor is 11. That makes the band 0.54 eV wide at half its height in the cold, and 0.58 eV at 300 K. The two states' parabolas cross 5.7 eV up, which is the classical barrier to capture without light. Any error in HSE06's gap passes into these energies. Stiff modes rule the phonons' mean energy, so the Huang–Rhys factor is a lower bound. In our one test, HSE06 put the emission of C in GaN 0.6 eV too low.", "That near the conduction-band bottom, and at so high a charge, (−2/−3) may not lie in the gap at all, given the error of the correction for the cell's size.", "The levels on the other site are only for information, and are from r²SCAN's energies in the first supercell, counted from HSE06's valence-band top. On O2 it costs 0.84 eV more in mid-gap, and has (+1/0) at 4.60 eV; (0/−1) unsettled at 4.79 eV.", "The charge 0 is stable by only 0.02 eV, which is within this method's error, so it may not be stable at all. HSE06 often makes so wide a gap too narrow, by a few tenths of an eV or, in the widest, by over 2 eV, so levels may lie further from one edge or both than is given, and one just inside the true gap may be missed.", "The remaining notes are on the crystal's structure and ground state.", "The crystal lies 17 meV per atom above another structure of this formula, a measured one (COD 2300296) in space group P2_1/c."]}, "run_times": {"this_property": ["Our DFT code, r²SCAN single point (12 atoms, 72 k-points): 4 s on 4 vCPUs (AMD EPYC).", "Our DFT code, HSE06 single point with band energies (12 atoms, 36 k-points, bands at 8 k-points): 55 s on 16 vCPUs (Intel Xeon).", "Our DFT code, r²SCAN single point with band energies (12 atoms, 128 k-points, bands at 4 k-points): 6 s on 4 vCPUs (AMD EPYC).", "Our DFT code, r²SCAN DFPT Γ-point phonons, permittivity and Born charges with their ground state (12 atoms, 72 k-points, further k-points of its own for the field's response): 13 s on 16 vCPUs (AMD EPYC).", "pydefect, finite-size charge corrections, 60 runs: 2 to 6 s each on 4 vCPUs (AMD EPYC), summing to 2.6 min.", "Its runs, timed or not, include those on the perfect crystal, and the semilocal search for the defect's structures."]}}